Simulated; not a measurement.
{"formula": "Mg2RhH5", "space_group": "P4/nmm", "property": "band gap", "method": {"name": "HSE06, without phonons or spin–orbit coupling, but for the values that name the coupling", "program": "dft", "known_error": "In our tests on 13 compounds of Ru, Rh or Os without moments, to which it gave under 2.3 eV, HSE06's gap was always wider than the measured one, by 0.35 eV on average."}, "caution": "The crystal's structure or ground state is in some doubt; see the notes after the results.", "structure": {"origin_choice": 2, "cell": {"a": 4.571, "c": 6.825}, "sites": [["Mg", "2a", 0.75, 0.25, 0], ["Mg", "2b", 0.75, 0.25, 0.5], ["Rh", "2c", 0.25, 0.25, 0.2447], ["H", "2c", 0.25, 0.25, 0.9973], ["H", "8j", 0.0019, 0.0019, 0.7284]], "relaxed_in": "r²SCAN", "starting_structure": "a guess, made by putting other elements into another crystal's structure, and relaxing or resizing it with learned potentials"}, "values": {"band_gap_eV": 1.29, "gap_type": "indirect", "valence_top_at": "Γ", "conduction_bottom_at": "M", "least_direct_gap_eV": 2.52, "least_direct_gap_at": "Z", "band_gap_with_spin_orbit_eV": 1.29}, "ground_state": {"method": "r²SCAN", "program": "dft", "energy_above_hull_meV_per_atom": 0, "band_gap_eV": 0.73, "magnetic_order": "none"}, "notes_on_the_results": {"notes": ["Spin–orbit coupling doesn't change the gap in r²SCAN on this structure, and so is taken not to change HSE06's.", "The remaining notes are on the crystal's structure and ground state.", "Learned potentials relaxed some other structures of this formula and put them higher, and DFT didn't calculate them, so one may still be lower."]}, "run_times": {"this_property": ["HSE06 single point with band energies (16 atoms, 108 k-points, bands at 2 k-points): 10 s on 16 vCPUs (AMD EPYC).", "r²SCAN+SOC single point with band energies (16 atoms, 100 k-points, with a search for the band edges over many further k-points): 7 s on 16 vCPUs (AMD EPYC).", "Together these used 4.5 vCPU-minutes.", "Of these, the runs added for a study of the band edges with spin–orbit coupling (methods run: r²SCAN+SOC) used 1.9 vCPU-minutes.", "A calculation may also rest on runs that weren't added for it."]}}